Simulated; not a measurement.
{"subject": "Diffusion of one Mn adatom at a close-packed step of Ir(100)", "series": ["Adatoms at a close-packed step of Ir(100), in which the adatom changes", "Mn adatoms at a close-packed step of metals' fcc (100) faces, in which the substrate's metal changes"], "substrate": "The cell has Ir₈₀ and one adatom, in 10.84 × 12.42 Å at 84°, and is 23.5 Å high. It was cut from the fcc crystal (a = 3.834 Å in r²SCAN+rVV10), with close-packed rows along x, and its lowest 40 atoms are held. The slab is the vicinal (9 1 1) face, whose straight steps have no kinks and lie only four or five rows apart. The clean slab was relaxed in each semilocal method, also from one random shake, which found nothing lower by over 0.02 eV. No other reconstruction was tried, whatever the real face does.", "method": {"r²SCAN+rVV10": "Plane-wave PAW in the DFT code, with a cutoff of 570 eV (the middle of a smooth one), 3 × 3 k-points centred on Γ, Gaussian smearing of 0.15 eV extrapolated to zero, and a dipole correction. Spin is collinear, with a free moment. Each site and saddle is converged to 0.03 eV/Å on DFT's own forces, and each saddle's DFT curvature along its path is negative or nearly zero, unless a doubt says otherwise. Forces had an SCF tolerance of 1e-6 eV an atom, which is looser than the default. Each energy had the default, and the program's search for lower electronic states.", "PBEsol": "Converged in the same way at its own lattice constant (-0.1%), with a cutoff of 420 eV. Its points began at r²SCAN+rVV10's, and it had no search of its own for other sites or paths.", "RPBE": "Converged in the same way at its own lattice constant (+1.4%), with a cutoff of 420 eV. Its points began at r²SCAN+rVV10's, and it had no search of its own for other sites or paths.", "search": "The learned potential PET-OMat-S v1.0.0, corrected to this case's 32 r²SCAN+rVV10 points, proposed the structures. From 23 unlike places it found 4 sites and traced 6 paths between sites, and 1 exchange with one surface atom, of which DFT followed the lowest if it came within about 0.6 eV of the hops. Every energy here is DFT's, but which sites a saddle joins, and the stability of each point in other directions, rest on that corrected potential. An exchange that DFT didn't follow can still end far below the adatom's lowest site.", "left_out": "The energies have no zero-point or thermal part, and no spin–orbit coupling. The cell is neutral, and the surface has no defects but those named."}, "known_errors": ["Against 5 measured barriers along steps, r²SCAN+rVV10's median error is 35% (0.27 eV), and against 10 measured Ehrlich–Schwoebel barriers it is 0.15 eV (120% of their mean size), with 0.68 eV the worst. PBEsol's are 39% and 136%, and RPBE's 30% and 98%. Always guessing the median measured value would err by 18% and 0.05 eV (44%), so both miss our marks. It was noticed afterwards that one measured descent probably counts from a trap at the step's brink. Counted so, r²SCAN+rVV10's median error falls to 0.10 eV (85%), which still misses. Real steps have kinks, at which descent can be easier. On flat faces, mostly of metals, r²SCAN+rVV10's barriers have a median error of 26% against 87 measurements, which misses our mark of 20%.", "Against 26 measured adsorption energies of metal atoms, nearly all on metals, r²SCAN+rVV10's median error is 26% (0.53 eV; always guessing the measured median gives 15%), and it binds too strongly in 21. That misses our mark of 10%.", "A harder search from other starts, begun on another potential, was made for 7 random cases of this sort (1 slower one had not ended, and may do worse). It changed none of 27 barriers by over 0.03 eV, and 1 more had a value in only one of the searches. Rearranged structures are only met by chance, and it met one over 0.1 eV below the usual search's lowest in none of those cases.", "In 4 random cases at steps, one more layer with a finer k-mesh and more vacuum changed barriers by a mean of 0.02 eV (4% of their mean size) and at most 0.05 eV, and adsorption energies by a mean of 0.01 eV (1% or less of their mean size) and at most 0.01 eV. It changed one case's Ehrlich–Schwoebel barriers by more, from +0.09 to -0.06 eV by a hop, and from -0.07 to -0.16 by exchange. Wider terraces weren't tried. "], "meanings": "An adsorption energy is from the clean slab and the free atom, and is negative where the atom binds. The terrace's hop runs along the step, between the first and second rows behind the edge's own. A barrier for descending counts from the lowest site at the brink, or from the terrace's if the brink has none. An Ehrlich–Schwoebel barrier is the descent's saddle less that of the terrace's hop. In an exchange the adatom takes the place of an atom of the edge, and pushes it out to the step's foot. Exchange on the terrace and along the foot isn't covered, though on some (100) faces it is the terrace's easier move.", "energies_eV": {"barrier for hopping on the terrace": {"r²SCAN+rVV10": 0.745, "PBEsol": 0.82, "RPBE": 0.686}, "barrier for hopping along the step's foot": {"r²SCAN+rVV10": 0.561, "PBEsol": 0.649, "RPBE": 0.538}, "barrier for descending by a hop": {"r²SCAN+rVV10": 1.11, "PBEsol": 1.17, "RPBE": 0.971}, "Ehrlich–Schwoebel barrier, by a hop": {"r²SCAN+rVV10": 0.428, "PBEsol": 0.388, "RPBE": 0.32}, "energy at the step's foot, from the terrace": {"r²SCAN+rVV10": -0.322, "PBEsol": -0.349, "RPBE": -0.257}, "adsorption energy at the step's foot": {"r²SCAN+rVV10": -5.139, "PBEsol": -5.385, "RPBE": -4.292}}, "agreement_between_methods": ["The barrier for hopping along the step's foot spans 0.111 eV among these 3 methods, or 19% of their mean size.", "The adsorption energy at the step's foot spans 1.093 eV among these 3 methods, or 22% of their mean size.", "They agree on the sign of each energy that more than one of them gives."], "rates_per_second": {"about": "At 25, 100, 250 and 400 °C, for crossing one copy of that saddle from the site that its barrier counts from, by transition-state theory with no tunnelling or recrossing. Every method takes r²SCAN+rVV10's prefactors, which treat the adatom alone, on a held slab, as a quantum harmonic oscillator. The prefactors haven't been checked against measurements, and an error of 0.1 eV in a barrier changes a rate 49-fold at 25 °C and 5.6-fold at 400 °C.", "hopping on the terrace": {"prefactor": "3.6e12, 3.6e12, 3.6e12, 3.6e12 (from vibrations of 3.9, 3.9 and 6.0 THz at the site, and 3.9 and 6.6 THz across the saddle)", "r²SCAN+rVV10": "9.3e-1, 3.1e2, 2.4e5, 9.5e6", "PBEsol": "5.0e-2, 3.0e1, 4.6e4, 2.6e6", "RPBE": "9.2e0, 2.0e3, 8.9e5, 2.6e7", "fastest_over_slowest": "1.8e2, 65, 20, 10"}, "hopping along the step's foot": {"prefactor": "4.6e12, 4.6e12, 4.5e12, 4.5e12 (from vibrations of 3.7, 4.3 and 5.7 THz at the site, and 3.2 and 6.4 THz across the saddle)", "r²SCAN+rVV10": "1.5e3, 1.2e5, 1.8e7, 2.9e8", "PBEsol": "4.9e1, 7.8e3, 2.5e6, 6.3e7", "RPBE": "3.7e3, 2.5e5, 3.0e7, 4.2e8", "fastest_over_slowest": "75, 32, 12, 6.8"}, "descending by a hop": {"prefactor": "4.2e12, 4.2e12, 4.1e12, 4.1e12 (from vibrations of 3.9, 3.9 and 6.1 THz at the site, and 3.5 and 6.3 THz across the saddle)", "r²SCAN+rVV10": "7.2e-7, 4.2e-3, 8.4e1, 2.0e4", "PBEsol": "7.0e-8, 6.5e-4, 2.2e1, 7.2e3", "RPBE": "1.6e-4, 3.2e-1, 1.8e3, 2.2e5", "fastest_over_slowest": "2.3e3, 4.9e2, 83, 31"}}, "sites_and_saddles_in_r²SCAN+rVV10": {"terrace site": {"nearest_neighbours_A": "4 Ir at 2.60", "distance_beyond_the_edge's_row_A": -4.02, "height_over_the_edge's_row_A": 1.84, "most_displaced_atom_of_the_slab": "Ir, by 0.03 Å", "adatom's_Bader_charge_e": 0.85, "adatom's_Hirshfeld_moment_muB": 4.4, "cell's_moment_muB": 4.13, "change_in_the_work_function_eV": -0.52, "atoms_around_the_adatom_A": "Mn 0.00 0.00 0.00; Ir -1.37 -1.09 -1.92; Ir 1.37 -1.09 -1.92; Ir -1.36 1.61 -1.52; Ir 1.37 1.61 -1.52; Ir 0.00 0.51 -3.53"}, "saddle on the terrace": {"energy_over_the_terrace_site_eV": 0.745, "nearest_neighbours_A": "1 Ir at 2.46, 1 Ir at 2.47", "distance_beyond_the_edge's_row_A": -4.02, "height_over_the_edge's_row_A": 2.11, "most_displaced_atom_of_the_slab": "Ir, by 0.05 Å", "adatom's_Bader_charge_e": 0.81, "adatom's_Hirshfeld_moment_muB": 4.59, "cell's_moment_muB": 4.22, "change_in_the_work_function_eV": -0.72, "adatom's_rough_share_of_the_motion_along_the_path": 0.99, "atoms_around_the_adatom_A": "Mn 0.00 0.00 0.00; Ir 0.00 -1.08 -2.21; Ir 0.00 1.68 -1.81; Ir 2.71 -1.04 -2.20; Ir -2.71 -1.04 -2.20; Ir 2.71 1.63 -1.81; Ir -2.71 1.63 -1.81; Ir 1.36 0.55 -3.81; Ir -1.36 0.55 -3.81"}, "site at the brink": {"energy_over_the_terrace_site_eV": 0.064, "nearest_neighbours_A": "1 Ir at 2.59, 1 Ir at 2.60, 2 Ir at 2.61", "distance_beyond_the_edge's_row_A": -1.31, "height_over_the_edge's_row_A": 1.8, "most_displaced_atom_of_the_slab": "Ir, by 0.03 Å", "adatom's_Bader_charge_e": 0.83, "adatom's_Hirshfeld_moment_muB": 4.4, "cell's_moment_muB": 3.93, "change_in_the_work_function_eV": -0.55, "atoms_around_the_adatom_A": "Mn 0.00 0.00 0.00; Ir -1.37 -1.10 -1.91; Ir 1.37 -1.10 -1.91; Ir 1.36 1.58 -1.57; Ir -1.36 1.58 -1.57; Ir 0.00 0.50 -3.54"}, "saddle of the descent by a hop": {"energy_over_the_terrace_site_eV": 1.174, "nearest_neighbours_A": "2 Ir at 2.47", "distance_beyond_the_edge's_row_A": 0.9, "height_over_the_edge's_row_A": 1.87, "most_displaced_atom_of_the_slab": "Ir, by 0.04 Å", "adatom's_Bader_charge_e": 0.75, "adatom's_Hirshfeld_moment_muB": 4.65, "cell's_moment_muB": 4.23, "change_in_the_work_function_eV": -0.8, "adatom's_rough_share_of_the_motion_along_the_path": 1.0, "atoms_around_the_adatom_A": "Mn 0.00 0.00 0.00; Ir 1.39 -0.58 -1.96; Ir -1.39 -0.58 -1.96; Ir 0.00 1.07 -3.41; Ir 1.36 -3.26 -2.33; Ir -1.36 -3.27 -2.33; Ir 0.00 -1.68 -3.94"}, "site at the step's foot": {"energy_over_the_terrace_site_eV": -0.322, "nearest_neighbours_A": "2 Ir at 2.60, 2 Ir at 2.66, 1 Ir at 2.74", "distance_beyond_the_edge's_row_A": 2.76, "height_over_the_edge's_row_A": 0.06, "most_displaced_atom_of_the_slab": "Ir, by 0.03 Å", "adatom's_Bader_charge_e": 0.91, "adatom's_Hirshfeld_moment_muB": 4.34, "cell's_moment_muB": 3.64, "change_in_the_work_function_eV": -0.3, "atoms_around_the_adatom_A": "Mn 0.00 0.00 0.00; Ir -1.38 -1.06 -1.94; Ir 1.38 -1.06 -1.94; Ir 1.36 1.61 -1.63; Ir -1.36 1.61 -1.63; Ir 0.00 -2.71 -0.45; Ir 0.00 0.56 -3.66; Ir -2.72 -2.72 -0.47; Ir 2.72 -2.72 -0.47"}, "saddle along the step's foot": {"energy_over_the_terrace_site_eV": 0.238, "nearest_neighbours_A": "1 Ir at 2.46, 1 Ir at 2.68, 2 Ir at 2.83", "distance_beyond_the_edge's_row_A": 2.51, "height_over_the_edge's_row_A": 0.38, "most_displaced_atom_of_the_slab": "Ir, by 0.13 Å", "adatom's_Bader_charge_e": 0.9, "adatom's_Hirshfeld_moment_muB": 4.5, "cell's_moment_muB": 4.17, "change_in_the_work_function_eV": -0.37, "adatom's_rough_share_of_the_motion_along_the_path": 0.99, "atoms_around_the_adatom_A": "Mn 0.00 0.00 0.00; Ir 0.00 -0.79 -2.33; Ir 0.00 1.89 -1.90; Ir -1.35 -2.38 -0.73; Ir 1.35 -2.38 -0.73; Ir -2.72 -0.74 -2.20; Ir 2.73 -0.74 -2.21; Ir -2.71 1.89 -1.92; Ir 2.71 1.89 -1.92"}}, "clean_surface": {"work_function_eV": {"r²SCAN+rVV10": 5.59, "PBEsol": 5.56, "RPBE": 5.28}}, "free_atom": {"moment_muB": {"r²SCAN+rVV10": 5.0, "PBEsol": 5.0, "RPBE": 5.0}}, "run_times": ["r²SCAN+rVV10 relaxation of a bulk metal in the DFT code (1 atoms): 12 s on 8 vCPUs (AMD EPYC).", "r²SCAN+rVV10 relaxation of a clean slab (80 atoms): 917 s on 16 vCPUs (AMD EPYC).", "search for sites and paths on the learned potential PET-OMat-S v1.0.0 (81 atoms): 122 s on 8 vCPUs (Intel Xeon).", "r²SCAN+rVV10 single points that steer the search in the DFT code, 6 runs (81 atoms): 22 to 32 s each on one H100.", "search for sites and paths on the learned potential PET-OMat-S v1.0.0, corrected to the DFT points so far, 2 runs (81 atoms): 225 to 266 s each on 8 vCPUs (AMD EPYC).", "r²SCAN+rVV10 points that settle a minimum, and its search for lower states, in the DFT code, 3 runs (81 atoms): 49 to 55 s each on one H100.", "r²SCAN+rVV10 points that settle a saddle, and its search for lower states, in the DFT code, 3 runs (81 atoms): 59 to 164 s each on one H100.", "r²SCAN+rVV10 single point of a clean slab, with the search for lower states, in the DFT code (80 atoms): 865 s on 16 vCPUs (AMD EPYC).", "r²SCAN+rVV10 states of a free atom in the DFT code (1 atoms): 38 s on 8 vCPUs (AMD EPYC).", "r²SCAN+rVV10 single points for the adatom's vibrations in the DFT code, 6 runs (81 atoms): 47 to 65 s each on one H100.", "PBEsol relaxation of a bulk metal in the DFT code (1 atoms): 8 s on 8 vCPUs (AMD EPYC).", "PBEsol relaxation of a clean slab, 2 runs (80 atoms): 46 to 311 s each on 16 vCPUs (AMD EPYC).", "PBEsol single point of a clean slab, with the search for lower states, in the DFT code (80 atoms): 323 s on 16 vCPUs (AMD EPYC).", "PBEsol states of a free atom in the DFT code (1 atoms): 10 s on 8 vCPUs (AMD EPYC).", "PBEsol points that settle a minimum, and its search for lower states, in the DFT code, 3 runs (81 atoms): 34 to 36 s each on one H100.", "PBEsol points that settle a saddle, and its search for lower states, in the DFT code, 3 runs (81 atoms): 35 to 103 s each on one H100.", "RPBE relaxation of a bulk metal in the DFT code (1 atoms): 9 s on 8 vCPUs (AMD EPYC).", "RPBE relaxation of a clean slab, 2 runs (80 atoms): 50 to 303 s each on 16 vCPUs (AMD EPYC).", "RPBE single point of a clean slab, with the search for lower states, in the DFT code (80 atoms): 371 s on 16 vCPUs (AMD EPYC).", "RPBE states of a free atom in the DFT code (1 atoms): 13 s on 8 vCPUs (AMD EPYC).", "RPBE points that settle a minimum, and its search for lower states, in the DFT code, 3 runs (81 atoms): 36 to 41 s each on one H100.", "RPBE points that settle a saddle, and its search for lower states, in the DFT code, 3 runs (81 atoms): 40 to 80 s each on one H100."]}